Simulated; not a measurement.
{"formula": "NiPdGaF6", "space_group": "C2/c", "property": "magnetic ordering temperature, exchange couplings and magnons", "method": {"name": "r²SCAN+U (U = 2.4 eV on Ni) fit to collinear orders' energies, with a classical Monte Carlo", "program": "The DFT code and UppASD 6.0.2", "known_error": "On oxides and fluorides with a U it was mostly too low, and came within a quarter of the measured ordering temperature for 7 of 9 in our first test but only 1 of 11 in a second, where it gave 0.1 to 2 times the measured one, and it was far too high for a ferromagnetic iodide."}, "notes": ["These values belong to the calculated collinear order, which may well not be the real one, and another order would have others.", "The couplings are from the energies of collinear orders, with the relaxed crystal held. 23 runs were made, in cells of up to 72 atoms. The k-meshes have 12 to 24 points.", "The model leaves out anisotropy, which can hold a collinear order against a small gain.", "The Curie–Weiss temperature is much rougher than an ordering temperature, and can have the wrong sign where couplings compete.", "A coupling's neighbours are the number of such pairs that an atom of its first site has, on average.", "With a U the couplings and magnons may still be too strong. Classical spins order too low, which can hide that in the temperature.", "The remaining notes are on the crystal's structure and ground state.", "r²SCAN+U can choose the wrong magnetic order, or give one to a crystal that really has none."], "caution": "Some of these results are doubtful; see the notes after them.", "values": {"neel_temperature_K": null, "mean_field_temperature_K": null, "curie_weiss_temperature_K": -25, "model_keeps_the_order": false, "magnon_bandwidth_meV": null, "mean_spins_with_what_they_induce_μB": {"Ni": 2.0, "Pd": 1.0}, "chief_couplings": [{"pair": "Ni–Pd", "distance_Å": 3.69, "neighbours": 2, "spins": "opposed", "J_meV": -0.61}, {"pair": "Ni–Pd", "distance_Å": 3.96, "neighbours": 2, "spins": "opposed", "J_meV": -3.5}, {"pair": "Ni–Pd", "distance_Å": 4.24, "neighbours": 2, "spins": "parallel", "J_meV": 0.33}, {"pair": "Ni–Pd", "distance_Å": 6.24, "neighbours": 2, "spins": "parallel", "J_meV": -0.03}, {"pair": "Ni–Pd", "distance_Å": 6.53, "neighbours": 2, "spins": "parallel", "J_meV": -0.04}, {"pair": "Pd–Pd", "distance_Å": 5.13, "neighbours": 2, "spins": "parallel", "J_meV": 0.02}, {"pair": "Pd–Pd", "distance_Å": 5.18, "neighbours": 2, "spins": "parallel", "J_meV": 0.04}, {"pair": "Pd–Pd", "distance_Å": 5.22, "neighbours": 2, "spins": "opposed", "J_meV": -0.06}, {"pair": "Pd–Pd", "distance_Å": 5.22, "neighbours": 2, "spins": "opposed", "J_meV": -0.04}, {"pair": "Pd–Pd", "distance_Å": 7.0, "neighbours": 2, "spins": "parallel", "J_meV": -0.45}, {"pair": "Pd–Pd", "distance_Å": 7.17, "neighbours": 4, "spins": "opposed", "J_meV": 0.1}, {"pair": "Ni–Ni", "distance_Å": 5.22, "neighbours": 4, "spins": "opposed", "J_meV": -0.03}, {"pair": "Ni–Ni", "distance_Å": 5.63, "neighbours": 2, "spins": "parallel", "J_meV": -0.02}, {"pair": "Ni–Ni", "distance_Å": 6.33, "neighbours": 2, "spins": "opposed", "J_meV": -0.02}]}, "structure": {"cell": {"a": 5.18, "b": 9.058, "c": 10.263, "beta": 94.54}, "sites": [["Ni", "4e", 0, 0.3722, 0.25], ["Pd", "4a", 0, 0, 0], ["Ga", "4e", 0, 0.7057, 0.25], ["F", "8f", 0.1499, 0.4538, 0.8523], ["F", "8f", 0.1867, 0.1472, 0.8552], ["F", "8f", 0.2151, 0.2221, 0.3497]], "relaxed_in": "r²SCAN+U (U = 2.4 eV on Ni)", "starting_structure": "a calculated one from the Alexandria database"}, "ground_state": {"method": "r²SCAN+U", "program": "dft", "energy_above_hull_meV_per_atom": 139, "magnetic_order": "antiferromagnetic", "kind_of_order_is_decided_in_this_method": false}, "notes_on_the_results": {"notes": ["They are fitted to E = −Σ J e·e over pairs of unit vectors, so a positive J favours parallel spins. There are 16 couplings, out to 7.2 Å, which take in those of longer bonds. Of the couplings, 2 are too small to tell from none, and taken as none. The fit has no separate term for one bond within that reach, at 6.85 Å, so its coupling is either missing or taken in by others. The fit misses the energies by 0.00 meV per spin, where those energies span 8.7 meV per spin.", "All of one atom's couplings add up to: Ni +8.84, Pd +7.75 meV. In such a sum each counts as positive where it favours this order. In the model, parallel spins lie 8.2 meV per spin above this order, with the structure held.", "Cooled in UppASD, the model ends in a spiral or canted state, 0.12 meV per spin below this order. That gain is 2.7% of the cooled state's energy. In that state the Ni–Pd pairs at 3.69 Å that are opposed in this order have a mean cosine of −0.50, and the Pd–Pd pairs at 7.00 Å that are parallel in this order have a mean cosine of −0.50.", "In a classical Monte Carlo (UppASD) the cooled state orders at 15 K, against 33 K in mean field. Since that state isn't the collinear order that was calculated, neither of its temperatures is given as a value.", "With the same couplings, quantum spins that all had one S would have mean-field and Curie–Weiss temperatures (S + 1)/S times as large as these classical ones. But the model's moments differ in size, and if the real spins do too, no such factor holds.", "The remaining notes are on the crystal's structure and ground state.", "The crystal's relaxation began in space group P-31c with 18 atoms in the primitive cell, and didn't keep that symmetry.", "The magnetic order is undecided, since the lowest states are too close to rank with confidence.", "The gap depends on the order: in r²SCAN+U and on the same k-points, another state, with a net moment of 1.0 μB per formula unit, has a gap that is 0.08 eV narrower.", "The crystal has moments on Pd, which has no U, and in our tests on such compounds the gap in r²SCAN+U was typically a third of HSE06's."]}, "run_times": {"this_property": ["r²SCAN+U single point, 23 runs (spin-polarised): from 11 s (36 atoms, 24 k-points) to 78 s (72 atoms, 18 k-points) on 16 vCPUs (AMD EPYC), summing to 11 min.", "UppASD, classical Heisenberg Monte Carlo temperature scan with the model's ground state (8 spins and 84 couplings per cell, supercells of some thousands of spins): 42 s on 16 vCPUs (AMD EPYC).", "Together these used 3.1 vCPU-hours."]}}